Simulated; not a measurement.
{"formula": "Eu(OH)Br", "space_group": "C2/m", "property": "effective masses", "method": {"name": "r²SCAN without spin–orbit coupling or phonons, as the bare bands' conductivity masses, averaged over each edge's carriers at 300 K", "program": "The DFT code and BoltzTraP2 26.3.1", "known_error": "We have no test on magnets or on bands as narrow as its holes', whose masses depend strongly on the functional, and whose real carriers often hop as small polarons."}, "notes": ["A carrier's mass is the harmonic mean over directions.", "The distance to the next band is the least at one k-point, among the states within 0.1 eV of the edge.", "A density-of-states mass is that of one band with both spins which would hold as many carriers.", "Spin–orbit coupling on its heavy atoms can change the masses markedly.", "The moments are held in their order, which a real crystal may have lost at 300 K. Another order, even of nearly the same energy, can halve or double a heavy mass.", "Values are capped at 50 mₑ. A heavier mass is only rough, and the interpolation's noise can make it far too light.", "r²SCAN puts europium's filled 4f states too high, so the holes here may be theirs where a real crystal's aren't.", "Coordinates of k are in the reciprocal axes of the conventional cell.", "The remaining notes are on the crystal's structure and ground state.", "r²SCAN can make the volume of a compound of divalent Eu 5% too small.", "r²SCAN puts europium's filled 4f states too high, so the real gap may be much wider than r²SCAN's.", "r²SCAN can choose the wrong magnetic order, or give one to a crystal that really has none."], "caution": "Some of these results are doubtful; see the notes after them.", "values": {"electron_mass_mₑ": 0.38, "electron_masses_by_direction_mₑ": {"along b": 0.36, "at 15° from [101]": 0.38, "at 10° from [10−1]": 0.42}, "electron_density_of_states_mass_mₑ": 0.24, "effective_density_of_conduction_states_at_300_K_per_cm3": 2.9e+18, "conduction_bottom_at": "Γ", "distance_to_the_next_conduction_band_of_its_spin_eV": 1.51, "distance_to_the_conduction_bottom_of_the_other_spin_eV": 0.28, "hole_mass_mₑ": "over 50", "hole_masses_by_direction_mₑ": {"along b": 50, "at 18° from c": "over 50", "at 18° from the normal to the bc plane": "over 50"}, "hole_density_of_states_mass_mₑ": 37, "effective_density_of_valence_states_at_300_K_per_cm3": 5.6e+21, "valence_top_at": "near k = (0.95, 0.36, −0.16)", "distance_to_the_next_valence_band_of_its_spin_eV": 0.0, "distance_to_the_valence_top_of_the_other_spin_eV": "over 3"}, "structure": {"cell": {"a": 11.011, "b": 4.235, "c": 7.213, "beta": 107.3}, "sites": [["Eu", "4i", 0.198, 0, 0.2692], ["O", "4i", 0.3509, 0, 0.5967], ["H", "4i", 0.4413, 0, 0.6154], ["Br", "4i", 0.1062, 0, 0.8151]], "relaxed_in": "r²SCAN", "starting_structure": "a calculated one, made by putting other elements into a structure from the Materials Project or the Crystallography Open Database and relaxing it with the learned potential PET-OMat"}, "ground_state": {"method": "r²SCAN", "program": "dft", "energy_above_hull_meV_per_atom": 0, "magnetic_order": "ferromagnetic"}, "notes_on_the_results": {"notes": ["Holes, whose edge lies at a point near k = (0.95, 0.36, −0.16): 49.5 mₑ along b, 76 at 18° from c and 140 at 18° from the normal to the bc plane, with a harmonic mean of 75. Their density-of-states mass, that of one band with both spins which would hold as many carriers as all their valleys do, is 36.9 mₑ. At the edge's own wavevector, the next band of its spin lies 0.01 eV lower. Among the states within 0.1 eV of the edge, that vertical distance falls to zero. The other spin's edge lies about 4.47 eV lower.", "The gap of these bands, 0.49 eV, is well under HSE06's, 2.37, so their edges may be other states than the real ones, or have other shapes.", "The remaining notes are on the crystal's structure and ground state.", "Going by its formulas, the lowest mixture of competing phases holds more trivalent Eu than the crystal does. r²SCAN binds that ion too weakly, and so puts the crystal too low against that mixture."]}, "run_times": {"this_property": ["r²SCAN single point with band energies, 6 runs (8 atoms, 288 k-points, spin-polarised): from 9 s (bands at 1 k-point) to 18 s (bands at 320 k-points) on 16 vCPUs (AMD EPYC), summing to 83 s.", "BoltzTraP2, band interpolation and Boltzmann transport (8 atoms, 16 bands, 263 irreducible k-points): 10 s on 4 vCPUs (AMD EPYC).", "Together these used 23 vCPU-minutes."]}}